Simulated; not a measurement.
{"formula": "EuSi", "space_group": "Cmcm", "property": "relaxed structure and formation energy", "method": {"name": "r²SCAN", "program": "dft", "known_error": "On alloys and other crystals with few anions or none in our tests, it missed measured formation enthalpies by 0.05 eV per atom and volumes by 1.5% on average. Its competing phases and elements may have used one too. Put on one zero, their energies agreed within 0.13 meV per atom in nine of ten, but about one magnetic run in fifty ended in another state."}, "notes": ["A learned potential took the relaxation's first steps, and DFT finished it. No distortion of lower symmetry was looked for, except any that an order of spins or orbitals brings, so the crystal may be unstable against one.", "The hull is built from a list of measured and predicted phases of these elements, in the same method. Most of those were relaxed by a learned potential and then loosely by DFT, which in a few left the potential's cell as it was.", "The states at the Fermi level are averaged over about 0.1 eV.", "The relaxed crystal is itself among the listed phases, one from the Materials Project.", "r²SCAN puts Eu's filled 4f levels too high, which narrows the gap of a compound of divalent Eu or closes it, and its volume can be 5% too small.", "r²SCAN can choose the wrong magnetic order in a metal."], "structure": {"cell": {"a": 4.577, "b": 11.075, "c": 3.937}, "sites": [["Eu", "4c", 0, 0.1419, 0.25], ["Si", "4c", 0, 0.4345, 0.25]], "relaxed_in": "r²SCAN", "before_relaxation": {"source": "a calculated one from the Materials Project", "space_group": "Cmcm", "cell": {"a": 4.604, "b": 11.093, "c": 3.947}, "sites": [["Eu", "4c", 0, 0.1418, 0.25], ["Si", "4c", 0, 0.4349, 0.25]]}}, "values": {"formation_energy_eV_per_atom": -0.677, "energy_above_hull_meV_per_atom": 0, "cohesive_energy_eV_per_atom": 4.1, "band_gap_eV": 0.0, "states_at_fermi_level_per_eV_per_atom": 0.82, "unenhanced_sommerfeld_coefficient_mJ_per_K2_per_mol_of_atoms": 1.94, "density_g_per_cm3": 5.99, "volume_Å3_per_atom": 24.95, "magnetic_order": "ferromagnetic", "kind_of_order_is_decided_in_this_method": true, "net_moment_μB_per_formula_unit": 7.16, "dimensions_of_bonding": 3, "is_polar": false, "nearest_neighbours_Å": {"Si–Si": 2.45, "Eu–Si": 3.14}, "neighbours": {"Eu": "7 Si (4 at 3.14 and 3 at 3.24 Å) and 8 Eu (2 at 3.71, 4 at 3.85 and 2 at 3.94 Å)", "Si": "2 Si at 2.45 Å (107° apart) and 7 Eu (4 at 3.14 and 3 at 3.24 Å)"}, "lowest_mixture_of_other_formulas": [{"formula": "Eu5Si6", "space_group": "Cmmm", "share_of_atoms": 0.733, "formation_energy_eV_per_atom": -0.655, "structure_is_by_analogy": true}, {"formula": "Eu5Si3", "space_group": "I4/mcm", "share_of_atoms": 0.267, "formation_energy_eV_per_atom": -0.587, "structure_is_from": "the Materials Project"}], "energy_above_that_mixture_meV_per_atom": -40}, "measured": ["The measured Néel temperature is 62 K, by neutron diffraction, on a single crystal (Cheng et al., Nature, 2026).", "The measured valence of the f ion is 2.00, by x-ray absorption, on a single crystal (Cheng et al., Nature, 2026).", "Measured: density 5.693 g/cm³ (X-ray)."], "notes_on_the_results": {"notes": ["The formation energy is relative to distorted bcc Eu (antiferromagnetic in r²SCAN) and diamond Si.", "Another structure of this formula, one built by analogy with a form of LaSi, in space group Pnma, lies 7 meV per atom above the crystal."]}, "run_times": {"relaxation_and_ground_state": ["r²SCAN single point, 10 runs (spin-polarised): from 8 s (4 atoms, 90 k-points) to 14 s (4 atoms, 448 k-points, light settings) on 4 vCPUs (AMD EPYC), summing to 1.8 min.", "r²SCAN single point, 7 runs (spin-polarised): from 6 s (8 atoms, 240 k-points, light settings) to 16 s (8 atoms, 1,080 k-points) on 16 vCPUs (AMD EPYC), summing to 72 s.", "r²SCAN relaxation, 3 runs (spin-polarised): from 9 s (4 atoms, 384 k-points, 5 steps) to 22 s (4 atoms, 2,160 k-points, 4 steps) on 16 vCPUs (AMD EPYC), summing to 44 s.", "r²SCAN single point with band energies (4 atoms, 2,160 k-points, bands at 346 k-points, spin-polarised): 23 s on 16 vCPUs (AMD EPYC).", "Together these used 44 vCPU-minutes."]}}